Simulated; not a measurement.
{"film": "Mo", "face": "Mo(321)", "precursor": "Mo(CH2CHCH2)Cp(CO)2", "co_reactants": ["O3"], "abbreviations": {"CpH": "cyclopentadiene, C5H6", "Cp": "cyclopentadienyl, C5H5"}, "about": "A calculated cycle of thermal atomic layer deposition (ALD), in growth on one face of the film itself, so it says nothing of nucleation on another material. Its values are calculated, and use a measurement only where they say so. The precursor and the process may never have been tried, and volatility wasn't calculated. * marks an adsorbed species, (g) a gas and (s) a solid. Formulas show which atoms are joined, and no multiple bonds.", "caveat": "In rev-vdW-DF2's tests of this slab with Cl, CO and an adatom, a finer k-mesh than the energies' moved an energy of adsorption by up to 0.02 eV (0.9%), a wider cell (where the site was the same) by 0.010 eV (0.5%), and more held layers by 0.007 eV (0.4%), where the percentages are of those energies' mean size.", "series": ["Thermal ALD on Mo(321) with O3, in which the metal's precursor changes", "Thermal ALD on Mo(321) from Mo(CH2CHCH2)Cp(CO)2, in which the co-reactant changes", "Thermal ALD from Mo(CH2CHCH2)Cp(CO)2 and O3, in which the film or its face changes"], "conditions": "Mo(CH2CHCH2)Cp(CO)2 at 10 Pa for 2 s, then O3 at 100 Pa for 10 s, each followed by 5 s in vacuum.", "method": {"slab": "The slab was cut from the crystal at rev-vdW-DF2's lattice (a = 3.149 Å), and is 8.2 Å thick, with its lowest 45% of atoms held. It has narrow (110) terraces, between close-packed steps.", "dft": "Plane-wave PAW DFT in our DFT code. Each adsorbed fragment and each step was calculated alone on a slab about 11 to 14 Å wide. Learned potentials proposed poses and paths, and rev-vdW-DF2 gave the structures and the adsorbates' harmonic vibrations. r²SCAN+rVV10, optB88-vdW and RPBE are single points on those. optB88-vdW is close kin to rev-vdW-DF2, so their agreement shows little. RPBE has no dispersion, and can leave a molecule unbound on those structures, which acts as a false barrier to its landing, so its kinetics means little for bulky precursors.", "network": "The steps were listed by rule: the loss of each ligand, the scissions of small fragments, chosen transfers of H and of ligands, and the ways to volatile products. A step outside that list may be faster. A metal complex or silane that any of our cycles doses is taken only in the pose in which it lands, even where a step makes it on the face. Some have a form that is lower by 0.2 to about 2 eV, so such a step can be far too slow. A larger ligand breaks down only by the one or two routes that a rough search with the learned potential PET-MAD found easiest, and takes H in one order. That choice matters: for one Ru precursor, adding other cycles' carbon fragments cut the growth 7 to 600 times, and the precursor's own deposition thousands of times.", "rates": "Harmonic transition-state theory, on the adsorbates' own modes less a saddle's lowest, with those under 50 cm⁻¹ raised to that, and ideal gases with their full entropy. There's no tunnelling, and equivalent paths count once. Diffusion and a molecule's landing in its adsorbed state are assumed to have no barrier. An atom joins or leaves a solid, with no barrier, as a bare adatom. On a flat face a lone one usually lies well above the solid, so the last ligand may leave more easily at a real step or island. A metal atom can also do so with one of the face's O, as at a kink, and in a further run with one halogen. Either can give etching, which may or may not be real. Where DFT's layers of a compound film's own elements, or of Al or Zn, gather into islands, atoms also pass straight between those and the solids, which can speed etching as well as growth, though a step's values are a lone adatom's. Other atoms first have to leave theirs.", "simulation": "Our own mean-field rate equations, with 15 sites a nm² and nothing fitted to measurements, ran from the clean face for up to 100 cycles. Residues can go on building up for thousands, so even a growth that isn't marked as still changing may later fall, or stop. By-products never return, one with a metal, Si or B but no C or H leaves no faster than its vapour pressure in that functional allows (where it isn't also a reactant, and the calculated solids and 100 Pa of O2 can make it up; RPBE's is often many powers of ten above the others', and can give false etching), and the face keeps its structure. In a cycle, residues stay on top and block the face, and a solid that their chemical potentials favour is only noted. The precursor was also run by itself, on the steps that all its cycles on this face share, and once more with its metal's carbides, nitrides, oxides and phosphides free to grow and one atomic layer of the film within reach. Any carbon of its own can also become graphite, with no barrier, in a third such run, and in no other. In those three its own O, and its N except on a nitride, are crowded as its other fragments are. No other solid has a surface of its own, so the model can miss the growth of an oxide that ends a real window. The cycles ended sooner only where they repeated exactly, or were very slow to integrate. Any others are marked as still changing if their deposit varied by over 5% plus 0.005 atoms a nm² in the last 30, unless they swing. A swing's mean can depend on the time steps. Bare foreign adatoms that are under 1e-20 a site name no solid, unless the face also holds islands of them, or bare carbon chains.", "crowding": "A fragment's binding weakens as in DFT's layers of it, or of one with the same two or more atoms other than H, and steeply beyond the densest, which a small cell can make too sharp for a large ligand. Any other, and NH3, is raised by the layer's spreading pressure times its van der Waals footprint, and if it's volatile by at most its binding. Any attraction in DFT's layers is left out, unless single atoms gather into islands. A gas with a calculated vapour pressure counts as volatile above 1e-4 Pa, a sharp switch that can itself start or stop the growth. Only this cycle's own layers lend their curves, so another cycle on this face may crowd the same fragment differently. A molecule that may lie on top of the layer takes almost no room, so one that evaporates slowly can pile up past a layer. A metal complex's saddle is raised as its reactants are, and any other by the mean of its two sides. There are no hydrogen bonds between unlike species, so NH3 and H2O are hindered too much. In 5678 of our rev-vdW-DF2 calculations of a fragment or a saddle in a layer of another, made after this rule was chosen, the mean rise was 0.52 eV, and 0.80 eV by this rule, whose mean error was 0.50 eV (77% of the rises' mean size). 40% of those layers were of O, CO, Cl or F, and 75% on pure metals. A full layer can jam, since a step's products need their whole size in it, which can give a false lack of growth. Growth can be very sensitive to those sizes: making one residue 7% smaller cut one cycle's a hundredfold, and giving fragments that differ only in H their own sizes, in place of one, moved some onsets by over 200 K, in several functionals alike. The model also assumes that H crowds only H, that bare metal atoms crowd only each other, that a co-reactant's own O, N, halogen, Si, B, Al or Zn species crowd only each other (but for O beside a halide or oxide precursor), and that all the rest crowd each other. In DFT's layers those groups do crowd each other. The assumption stands in for a real layer's defects and for reactions on top of it, so the groups' amounts can add up to more than a real face holds. One further run has a single group. Where a layer was calculated in two cells, and its lone fragment binds more strongly in the wider one than in the narrower, that gain is left out, as is any smaller repulsion."}, "checks_against_measurements": ["This model missed our pass mark against published processes (70% of each outcome right, and temperatures within 50 K, better than guessing their median and 75% in order). So did an earlier version, whose cases guided its changes. It ran at its own doses, on flat faces, and is fitted to no case, but wasn't built blind to any. Growth counted, self-limited or not, at any temperature that the paper tried, unless one foreign solid stayed favoured. The figures are rev-vdW-DF2's. Its new cases are too few for a pass. Of 6 processes that grew the metal, it grew it in 3, but all of those are just old cases with one more dose. In 6 that grew an oxide or a nitride, it grew no metal, but nothing else either. For 7 precursors, its temperatures of decomposition were a mean 219 K from the published ones (42% of the absolute temperature; +162 K with its sign), or 120 K (23%; +40 K) if their carbon can become graphite, against 85 K for guessing their median. Many of the published ones are only upper bounds, and one is disputed. On the old cases, which are no test of the changes, it grew the metal in 19 of the 24 that did (RPBE in 4, and rev-vdW-DF2 in 2 if every adsorbate crowds every other), and wrongly in 3 of the 11 that didn't. It was off by 78 K (16%; +58 K) in 18 lowest reported temperatures of growth, against 47 K for guessing, and by 267 K (50%; +255 K) in 8 of decomposition, or 126 K (24%; +37 K) with graphite, against 86 K. Temperatures outside 50 to 650 °C count as those ends, and without graphite 9 of the 15 precursors didn't decompose below 650 °C. Most of the processes that grew the metal burn the ligands of Ru, Rh or Ir, and none confirms the model's growth from a chloride, or of a silicide or an aluminide.", "The model also missed our pass mark on published processes for Co, Cu, Ni, Pt, W and four nitrides, with no silicide or aluminide among them. They were listed beforehand, but the model was then changed after runs on closely related cycles, and a few weren't calculated. In rev-vdW-DF2 it grew the metal in 13 of 15 that did (7 if every adsorbate crowds every other, and 4 in RPBE), though two of those were only a Cu precursor's own decomposition. The count stayed at 13 until more of nitrogen's steps were added, which made it 14, but that came after these results had been seen, so the gain is no test. It grew the metal in just 2 of 12 more that had been set aside as poorer tests. It grew a conducting nitride in 2 of 10 that did, and only from 450 °C. Of 28 that gave an oxide, another nitride or nothing, it wrongly grew the conductor in 11 (4 with that crowding), and nothing in 14. With O₂ or O₃ as the only co-reactant, all 12 processes of Co, Cu, Ni and W really gave oxides, but it gave the metal in 7. It was off by a mean 122 K (23% of the absolute temperature; +89 K with its sign) in 11 lowest reported temperatures of growth, most of all on the nitrides, against 79 K for guessing their median. In 11 temperatures of decomposition, many only bounds and none on Cu or Ni, it was off by 264 K (51%; +264 K), or 135 K (26%; +84 K) with graphite, against 66 K. Those figures count as 650 °C the 2 that didn't grow below that, and the 7 that didn't decompose (1 with graphite).", "Against the tabulated enthalpies of 26 whole reactions of 12 precursors (halides, carbonyls and RuO₄), for each molecule of precursor, the mean absolute error was 1.57 eV (47% of the mean size) in rev-vdW-DF2, 1.59 (47%) in r²SCAN+rVV10, 1.94 (57%) in optB88-vdW and 1.76 (52%) in RPBE. Every one was too far uphill in every method, so the methods' spread doesn't show this error. VASP repeated three of them in all but RPBE, and was a further 0.05 to 0.36 eV uphill (2% to 13% of the error). In rev-vdW-DF2, 93 differences between them of over 0.3 eV (5.1 on average) were 15% off, and 95% had the right sign. So rev-vdW-DF2 missed our pass mark (0.5 eV and 15%). For 3 that burn two precursors' ligands, the mean absolute error was 5.53 eV (8.9% of the mean size) in rev-vdW-DF2, 4.46 (7.1%) in r²SCAN+rVV10, 5.67 (9.1%) in optB88-vdW and 4.88 (7.8%) in RPBE. So rev-vdW-DF2 missed our pass mark (the same).", "Against 15 barriers of small molecules on Ru, Rh, Ir and NiAl, derived from measurements (three are those of functionals that match molecular beams, one of them RPBE), the mean absolute error was 0.41 eV (46% of the mean size) in rev-vdW-DF2, 0.50 (55%) in r²SCAN+rVV10, 0.35 (39%) in optB88-vdW and 0.16 (18%) in RPBE. On average rev-vdW-DF2 put the 7 from the gas 0.56 eV (77%) too low, the 5 splittings on the surface 0.29 eV (31%) too low and the 3 recombinations 0.28 eV (22%) too high. In rev-vdW-DF2, 29 differences between them of over 0.2 eV (0.87 on average) were 58% off, and 86% had the right sign. So rev-vdW-DF2 missed our pass mark (0.2 eV and 25%, with differences under 50% off and 85% right in sign). RPBE met it. Trends between faces are barely tested. No measured case had a halogen, a precursor or a large ligand, or was on Mo or a silicide.", "Against 9 binding energies of H, O and small molecules on Ru, Rh and Ir, derived from measurements, the mean absolute error was 0.33 eV (29% of the mean size) in rev-vdW-DF2, 0.49 (43%) in r²SCAN+rVV10, 0.33 (29%) in optB88-vdW and 0.29 (25%) in RPBE. In rev-vdW-DF2, all of them were too strong. RPBE's error is mostly that of NH₃ and two alkanes, which it binds too weakly or not at all. In rev-vdW-DF2, 7 differences between them of over 0.2 eV (0.61 on average) were 25% off, and 100% had the right sign. So rev-vdW-DF2 missed our pass mark (0.2 eV and 25%, with differences under 50% off and 85% right in sign). Trends between faces are barely tested. No measured case had a halogen, a precursor or a large ligand, or was on Mo or a compound."], "this_network": {"fragments": 90, "steps": {"with a saddle": 165, "with no saddle on their lowest proposed path": 2, "with an estimated top": 5, "dropped, since a fragment of theirs falls apart by itself": 1}, "layers": 14}, "how_steps_are_given": "Each functional's list is the reaction energy and the barrier (electronic, in eV), and log10 of the rate constant per second at 200, 300 and 400 °C. All are for the bare face, and count from reactants that lie apart, so crowding changes them. A rate is the constant times each reactant's coverage, and a landing's is for one site at its dose's pressure. The bonds and the prefactor are rev-vdW-DF2's, and the prefactor goes with the electronic barrier at 300 °C. The lists of fastest steps rank only scissions, chosen transfers and desorption, and not additions or most other reverse steps, which may be faster.", "cycle": {"simulation": "rev-vdW-DF2's at 350 °C", "outcome": "self-limited growth", "its last cycle's balance for each Mo atom, to two figures, without traces but with side reactions, which an endless supply of gas can make huge": "Mo(CH2CHCH2)Cp(CO)2(g) + 6e+06 O3(g) → Mo(s) + 0.39 CH2CCH2(g) + 5.4 CO2(g) + 3.4 CO(g) + 4.2 H2(g) + 9.1e+06 O2(g)", "doubt": "For its gases to leave at 350 °C, the model's crowding has to weaken their binding: O2's by at least 1.6 eV. On a real face they may stay, or react in another way.", "route": "One closed route along that cycle's net flows, for one unit of Mo. Others run beside it, so its net reaction needn't be the balance.", "net": {"reaction": "Mo(CH2CHCH2)Cp(CO)2(g) + 6 O3(g) → Mo(s) + 10 CO2(g) + 5 H2(g)", "electronic energy, and free energy at 200, 300 and 400 °C with each gas at 1 bar, in eV": {"rev-vdW-DF2": [-44.19, -49.46, -50.44, -51.42], "r²SCAN+rVV10": [-46.4, -51.67, -52.65, -53.62], "optB88-vdW": [-44.61, -49.88, -50.86, -51.84], "RPBE": [-44.9, -50.17, -51.15, -52.13]}, "agreement": "The functionals agree on the sign at 300 °C, where they differ by up to 2.21 eV, or 4% of its mean size.", "by_other_methods": {"about": "Enthalpy at 298 K, partly from measurement. The gases and the solid's free atoms are in each method, in Gaussians, with rev-vdW-DF2's vibrations. The atoms condense by their elements' measured enthalpies of sublimation (CRC Handbook, 2000), and a compound forms from its elements in rev-vdW-DF2. It has no spin–orbit coupling, whose lowering of a heavy atom would put deposition further downhill. No rate or simulation uses it. Against the tabulated enthalpies of 12 reductions of gaseous halides and oxides by H₂, the mean absolute error was 0.46 eV (20% of the mean size) in ωB97M-V, 0.55 (23%) in ωB97M(2) and 0.35 (15%) in CCSD(T). So ωB97M-V missed our pass mark (0.5 eV and 15%). On the 26 reactions by which the slabs' methods were checked, the mean absolute error was 0.72 eV (21% of the mean size) in ωB97M-V, 0.85 (25%) in ωB97M(2) and 0.32 (9.4%) in CCSD(T). On the 3 that burn ligands, the mean absolute error was 1.68 eV (2.7% of the mean size) in ωB97M-V, 1.68 (2.7%) in ωB97M(2) and 0.32 (2.1%) in CCSD(T) (on the 1 that gave a value). No scored case had Rh or Ir.", "enthalpy_at_25_°C_eV": {"CCSD(T)": -48.37, "ωB97M-V": -50.12, "ωB97M(2)": -49.48}}}, "doses": [{"dose": "Mo(CH2CHCH2)Cp(CO)2", "sum": "Mo(CH2CHCH2)Cp(CO)2(g) + 2 O* → Mo(s) + 2 CO2(g) + 5 H2(g) + 4 C2*", "steps": [{"step": "Mo(CH2CHCH2)Cp(CO)2(g) → Mo(CH2CHCH2)Cp(CO)2*", "rev-vdW-DF2": [-5.69, 0.0, 3.7, 3.7, 3.6], "r²SCAN+rVV10": [-6.36, 0.0, 3.7, 3.7, 3.6], "optB88-vdW": [-5.18, 0.0, 3.7, 3.7, 3.6], "RPBE": [-2.35, 0.0, 3.7, 3.7, 3.6]}, {"step": "Mo(CH2CHCH2)Cp(CO)2* → MoCp(CO)2* + CH2CHCH2*", "note": "Its top is the highest of several saddles.", "rev-vdW-DF2": [-1.09, 0.64, 6.8, 7.9, 8.7], "r²SCAN+rVV10": [-1.23, 0.64, 6.7, 7.8, 8.6], "optB88-vdW": [-1.26, 0.6, 7.2, 8.2, 8.9], "RPBE": [-1.69, 0.71, 6.0, 7.3, 8.1], "bonds_at_the_saddle": "Mo–C 2.42 Å", "log10_prefactor": 13.5}, {"step": "MoCp(CO)2* → MoCp(CO)* + CO*", "rev-vdW-DF2": [-0.33, 0.22, 10.2, 10.7, 11.0], "r²SCAN+rVV10": [-0.35, 0.21, 10.3, 10.7, 11.0], "optB88-vdW": [-0.35, 0.2, 10.4, 10.8, 11.1], "RPBE": [-0.47, 0.18, 10.6, 11.0, 11.2], "bonds_at_the_saddle": "Mo–C 2.88 Å", "log10_prefactor": 12.6}, {"step": "MoCp(CO)* → Mo(Cp)* + CO*", "rev-vdW-DF2": [0.47, 0.77, 6.1, 7.2, 8.0], "r²SCAN+rVV10": [0.53, 0.83, 5.4, 6.6, 7.5], "optB88-vdW": [0.65, 0.95, 4.2, 5.6, 6.7], "RPBE": [0.91, 1.31, 0.3, 2.4, 3.9], "bonds_at_the_saddle": "Mo–C 2.83 Å", "log10_prefactor": 13.9}, {"step": "Mo(Cp)* → Mo(cyclo[CCHCHCHCH])* + H*", "rev-vdW-DF2": [-0.52, 0.48, 9.5, 10.2, 10.7], "r²SCAN+rVV10": [-0.58, 0.54, 8.8, 9.7, 10.2], "optB88-vdW": [-0.55, 0.51, 9.2, 9.9, 10.5], "RPBE": [-0.54, 0.54, 8.9, 9.7, 10.3], "bonds_at_the_saddle": "C–H 1.61 Å", "log10_prefactor": 14.4}, {"step": "Mo(cyclo[CCHCHCHCH])* → Mo* + cyclo[CCHCHCHCH]*", "rev-vdW-DF2": [0.09, 0.52, 6.5, 7.6, 8.4], "r²SCAN+rVV10": [0.08, 0.54, 6.3, 7.5, 8.3], "optB88-vdW": [-0.08, 0.36, 8.2, 9.0, 9.6], "RPBE": [-0.39, 0.11, 10.9, 11.3, 11.5], "bonds_at_the_saddle": "Mo–C 2.69 Å", "log10_prefactor": 12.2}, {"step": "cyclo[CCHCHCHCH]* → CHCHCHCHC*", "rev-vdW-DF2": [-0.5, 1.06, 3.4, 5.1, 6.3], "r²SCAN+rVV10": [-0.57, 1.11, 2.9, 4.7, 6.0], "optB88-vdW": [-0.32, 1.24, 1.4, 3.5, 4.9], "RPBE": [0.07, 1.59, -2.3, 0.4, 2.3], "bonds_at_the_saddle": "C–C 1.92 Å", "log10_prefactor": 14.4}, {"step": "CHCHCHCHC* → CHCHC* + C2H2*", "rev-vdW-DF2": [-0.55, 0.79, 5.2, 6.6, 7.6], "r²SCAN+rVV10": [-0.65, 0.81, 5.0, 6.4, 7.4], "optB88-vdW": [-0.61, 0.78, 5.3, 6.7, 7.6], "RPBE": [-0.88, 0.73, 5.9, 7.2, 8.1], "bonds_at_the_saddle": "C–C 1.94 Å", "log10_prefactor": 13.6}, {"step": "CH2CHCH2* → CH2CCH2* + H*", "rev-vdW-DF2": [-0.14, 0.88, 5.3, 6.6, 7.5], "r²SCAN+rVV10": [-0.19, 0.92, 4.9, 6.2, 7.2], "optB88-vdW": [0.03, 1.03, 3.7, 5.3, 6.4], "RPBE": [0.24, 1.26, 1.2, 3.2, 4.7], "bonds_at_the_saddle": "C–H 1.67 Å", "log10_prefactor": 14.3}, {"step": "CH2CCH2* → CH2CCH* + H*", "rev-vdW-DF2": [-0.77, 0.35, 10.4, 10.9, 11.2], "r²SCAN+rVV10": [-0.83, 0.33, 10.5, 11.0, 11.3], "optB88-vdW": [-0.81, 0.4, 9.8, 10.4, 10.8], "RPBE": [-0.81, 0.41, 9.7, 10.3, 10.8], "bonds_at_the_saddle": "C–H 1.43 Å", "log10_prefactor": 13.9}, {"step": "CH2CCH* → CHCCH* + H*", "rev-vdW-DF2": [-0.4, 0.58, 8.3, 9.2, 9.8], "r²SCAN+rVV10": [-0.52, 0.57, 8.4, 9.2, 9.8], "optB88-vdW": [-0.39, 0.63, 7.7, 8.7, 9.4], "RPBE": [-0.42, 0.58, 8.3, 9.1, 9.8], "bonds_at_the_saddle": "C–H 1.53 Å", "log10_prefactor": 14.2}, {"step": "CHCCH* → CHC* + CH*", "rev-vdW-DF2": [-0.5, 0.7, 6.3, 7.6, 8.5], "r²SCAN+rVV10": [-0.55, 0.73, 6.1, 7.4, 8.3], "optB88-vdW": [-0.45, 0.75, 5.8, 7.1, 8.1], "RPBE": [-0.39, 0.81, 5.2, 6.6, 7.7], "bonds_at_the_saddle": "C–C 2.02 Å", "log10_prefactor": 13.7}, {"step": "CHCHC* → CHC* + CH*", "rev-vdW-DF2": [-0.34, 0.89, 4.5, 6.1, 7.2], "r²SCAN+rVV10": [-0.42, 0.95, 3.9, 5.5, 6.7], "optB88-vdW": [-0.24, 1.05, 2.9, 4.7, 6.0], "RPBE": [-0.14, 1.14, 2.0, 3.9, 5.4], "bonds_at_the_saddle": "C–C 1.87 Å", "log10_prefactor": 13.9}, {"step": "C2H2* → CHC* + H*", "rev-vdW-DF2": [-0.31, 0.71, 7.3, 8.4, 9.2], "r²SCAN+rVV10": [-0.37, 0.75, 6.9, 8.1, 8.9], "optB88-vdW": [-0.28, 0.79, 6.4, 7.7, 8.6], "RPBE": [-0.19, 0.89, 5.4, 6.8, 7.9], "bonds_at_the_saddle": "C–H 1.55 Å", "log10_prefactor": 14.6}, {"step": "CHC* → C2* + H*", "times": "3", "rev-vdW-DF2": [-0.21, 0.73, 6.6, 7.7, 8.6], "r²SCAN+rVV10": [-0.31, 0.73, 6.5, 7.7, 8.5], "optB88-vdW": [-0.24, 0.76, 6.2, 7.4, 8.3], "RPBE": [-0.24, 0.77, 6.1, 7.3, 8.2], "bonds_at_the_saddle": "C–H 1.43 Å", "log10_prefactor": 14.1}, {"step": "CO* + O* → CO2*", "times": "2", "rev-vdW-DF2": [1.21, 1.62, -5.1, -2.0, 0.1], "r²SCAN+rVV10": [1.28, 1.73, -6.2, -3.0, -0.7], "optB88-vdW": [1.2, 1.6, -4.9, -1.9, 0.2], "RPBE": [1.24, 1.69, -5.8, -2.6, -0.4], "bonds_at_the_saddle": "C–O 1.65 Å", "log10_prefactor": 12.2}, {"step": "CO2* → CO2(g)", "times": "2", "rev-vdW-DF2": [2.07, 2.07, -5.6, -1.8, 0.9], "r²SCAN+rVV10": [2.34, 2.34, -8.4, -4.1, -1.1], "optB88-vdW": [2.05, 2.05, -5.3, -1.5, 1.1], "RPBE": [1.08, 1.08, 5.0, 7.0, 8.3], "log10_prefactor": 16.5}, {"step": "CH* → C* + H*", "times": "2", "rev-vdW-DF2": [-0.18, 0.76, 6.0, 7.2, 8.1], "r²SCAN+rVV10": [-0.26, 0.78, 5.8, 7.1, 8.0], "optB88-vdW": [-0.19, 0.8, 5.6, 6.9, 7.9], "RPBE": [-0.2, 0.76, 6.0, 7.2, 8.1], "bonds_at_the_saddle": "C–H 1.55 Å", "log10_prefactor": 13.9}, {"step": "2 C* → C2*", "rev-vdW-DF2": [-0.3, 1.32, -0.6, 1.9, 3.6], "r²SCAN+rVV10": [-0.34, 1.4, -1.5, 1.1, 3.0], "optB88-vdW": [-0.32, 1.34, -0.8, 1.7, 3.5], "RPBE": [-0.36, 1.28, -0.1, 2.2, 3.9], "bonds_at_the_saddle": "C–C 1.97 Å", "log10_prefactor": 13.5}, {"step": "2 H* → H2*", "times": "5", "rev-vdW-DF2": [1.09, 1.13, 1.6, 3.8, 5.3], "r²SCAN+rVV10": [1.22, 1.23, 0.1, 2.6, 4.3], "optB88-vdW": [1.1, 1.15, 1.4, 3.6, 5.1], "RPBE": [1.1, 1.13, 1.5, 3.7, 5.2], "bonds_at_the_saddle": "H–H 1.11 Å", "log10_prefactor": 13.7}, {"step": "H2* → H2(g)", "times": "5", "rev-vdW-DF2": [0.44, 0.44, 10.3, 11.0, 11.5], "r²SCAN+rVV10": [0.57, 0.57, 8.9, 9.9, 10.5], "optB88-vdW": [0.41, 0.41, 10.6, 11.3, 11.8], "RPBE": [0.27, 0.27, 12.1, 12.5, 12.8], "log10_prefactor": 14.9}, {"step": "Mo* → Mo(s)", "reaction_energy_eV": {"rev-vdW-DF2": -0.52, "r²SCAN+rVV10": -0.58, "optB88-vdW": -0.5, "RPBE": -0.5}}]}, {"dose": "O3", "sum": "6 O3(g) + 4 C2* → 8 CO2(g) + 2 O*", "steps": [{"step": "O3(g) → 3 O*", "times": "6", "note": "No minimum was found for O3*, whose pieces stand for it.", "rev-vdW-DF2": [-14.05, 0.0, 5.1, 5.0, 5.0], "r²SCAN+rVV10": [-15.09, 0.0, 5.1, 5.0, 5.0], "optB88-vdW": [-14.18, 0.0, 5.1, 5.0, 5.0], "RPBE": [-12.84, 0.0, 5.1, 5.0, 5.0]}, {"step": "C2* + O* → CCO*", "times": "4", "rev-vdW-DF2": [1.62, 1.89, -7.2, -3.7, -1.3], "r²SCAN+rVV10": [1.78, 2.08, -9.2, -5.4, -2.7], "optB88-vdW": [1.64, 1.9, -7.4, -3.8, -1.4], "RPBE": [1.56, 1.85, -6.9, -3.4, -1.0], "bonds_at_the_saddle": "C–O 1.71 Å", "log10_prefactor": 12.9}, {"step": "CCO* → CO* + C*", "times": "4", "rev-vdW-DF2": [0.04, 0.85, 4.3, 5.8, 6.9], "r²SCAN+rVV10": [0.06, 0.98, 2.9, 4.7, 6.0], "optB88-vdW": [0.04, 0.85, 4.3, 5.8, 6.9], "RPBE": [0.0, 0.85, 4.3, 5.9, 6.9], "bonds_at_the_saddle": "C–C 1.98 Å", "log10_prefactor": 13.3}, {"step": "C* + O* → CO*", "times": "4", "rev-vdW-DF2": [1.35, 1.9, -6.9, -3.4, -0.9], "r²SCAN+rVV10": [1.5, 2.06, -8.6, -4.8, -2.1], "optB88-vdW": [1.36, 1.9, -6.9, -3.4, -0.9], "RPBE": [1.21, 1.83, -6.2, -2.8, -0.4], "bonds_at_the_saddle": "C–O 1.81 Å", "log10_prefactor": 13.3}, {"step": "CO* + O* → CO2*", "times": "8", "values": "as above"}, {"step": "CO2* → CO2(g)", "times": "8", "values": "as above"}]}]}, "competing_reactions": {"fastest_steps_of_each_reactant_and_ligand": {"Mo(CH2CHCH2)Cp(CO)2*": [{"step": "Mo(CH2CHCH2)Cp(CO)2* → Mo(CH2CHCH2)Cp(CO)* + CO*", "rev-vdW-DF2": [-0.7, 0.5, 8.3, 9.2, 9.9], "r²SCAN+rVV10": [-0.9, 0.5, 8.2, 9.1, 9.8], "optB88-vdW": [-0.75, 0.46, 8.7, 9.5, 10.1], "RPBE": [-1.03, 0.37, 9.6, 10.3, 10.8], "bonds_at_the_saddle": "Mo–C 3.07 Å", "log10_prefactor": 13.6}, {"step": "Mo(CH2CHCH2)Cp(CO)2* → Mo(CH2CHCH2)(CO)2* + (Cp)*", "rev-vdW-DF2": [-1.44, 0.53, 8.3, 9.2, 9.8], "r²SCAN+rVV10": [-1.68, 0.59, 7.6, 8.6, 9.3], "optB88-vdW": [-1.57, 0.51, 8.4, 9.3, 9.9], "RPBE": [-2.06, 0.44, 9.2, 9.9, 10.5], "bonds_at_the_saddle": "Mo–C 3.49 Å", "log10_prefactor": 13.8}, {"step": "Mo(CH2CHCH2)Cp(CO)2* → MoCp(CO)2* + CH2CHCH2*", "values": "as above"}, {"step": "Mo(CH2CHCH2)Cp(CO)2* → Mo(CH2CHCH2)Cp(CO)2(g)", "rev-vdW-DF2": [5.69, 5.69, -42.1, -31.1, -23.4], "r²SCAN+rVV10": [6.36, 6.36, -49.2, -37.0, -28.5], "optB88-vdW": [5.18, 5.18, -36.7, -26.6, -19.6], "RPBE": [2.35, 2.35, -6.6, -1.8, 1.5], "log10_prefactor": 18.9}], "CH2CHCH2*": [{"step": "CH2CHCH2* → CH2CCH2* + H*", "values": "as above"}, {"step": "CH2CHCH2* + O* → CH2CCH2* + OH*", "rev-vdW-DF2": [0.64, 1.6, -2.7, 0.0, 1.8], "r²SCAN+rVV10": [0.66, 1.71, -3.9, -1.0, 1.0], "optB88-vdW": [0.81, 1.74, -4.2, -1.3, 0.8], "RPBE": [0.91, 1.84, -5.3, -2.1, 0.1], "bonds_at_the_saddle": "C–H 1.55 Å, H–O 1.24 Å", "log10_prefactor": 14.0}], "(Cp)*": [{"step": "(Cp)* → cyclo[CCHCHCHCH]* + H*", "rev-vdW-DF2": [-0.28, 0.66, 6.9, 8.0, 8.7], "r²SCAN+rVV10": [-0.35, 0.7, 6.6, 7.7, 8.4], "optB88-vdW": [-0.29, 0.69, 6.7, 7.7, 8.5], "RPBE": [-0.28, 0.68, 6.7, 7.8, 8.6], "bonds_at_the_saddle": "C–H 1.63 Å", "log10_prefactor": 13.8}, {"step": "(Cp)* + O* → cyclo[CCHCHCHCH]* + OH*", "rev-vdW-DF2": [0.5, 1.18, 1.3, 3.3, 4.7], "r²SCAN+rVV10": [0.5, 1.25, 0.5, 2.7, 4.2], "optB88-vdW": [0.49, 1.21, 0.9, 3.0, 4.5], "RPBE": [0.38, 1.09, 2.3, 4.1, 5.4], "bonds_at_the_saddle": "C–H 1.55 Å, H–O 1.20 Å", "log10_prefactor": 13.7}], "CO*": [{"step": "CO* → C* + O*", "rev-vdW-DF2": [-1.35, 0.55, 7.0, 7.9, 8.6], "r²SCAN+rVV10": [-1.5, 0.56, 6.8, 7.8, 8.5], "optB88-vdW": [-1.36, 0.54, 7.1, 8.0, 8.7], "RPBE": [-1.21, 0.62, 6.2, 7.3, 8.1], "bonds_at_the_saddle": "C–O 1.81 Å", "log10_prefactor": 12.8}, {"step": "CO* → CO(g)", "rev-vdW-DF2": [2.23, 2.23, -7.3, -3.2, -0.4], "r²SCAN+rVV10": [2.42, 2.42, -9.3, -4.9, -1.8], "optB88-vdW": [2.12, 2.12, -6.1, -2.3, 0.4], "RPBE": [1.59, 1.59, -0.5, 2.4, 4.4], "log10_prefactor": 16.4}]}, "the_precursor_alone": {"about": "One dose and purge of the precursor on the clean face at 400 °C, in rev-vdW-DF2's simulation.", "gases_given_off_less_taken_up_per_nm2": {"H2(g)": 5.9, "CO(g)": 2.3, "Mo(CH2CHCH2)Cp(CO)2(g)": -1.4, "CH2CCH2(g)": 0.49}, "left_on_each_nm2": {"C*": 4.4, "C2*": 2.9, "O*": 0.51}, "one_of_its_routes": "Mo(CH2CHCH2)Cp(CO)2(g) → Mo(s) + CH2CCH2(g) + 2 CO(g) + 3 H2(g) + 2 C2* + C*", "steps": [{"step": "Mo(CH2CHCH2)Cp(CO)2(g) → Mo(CH2CHCH2)Cp(CO)2*", "values": "as above"}, {"step": "Mo(CH2CHCH2)Cp(CO)2* → Mo(CH2CHCH2)(CO)2* + (Cp)*", "values": "as above"}, {"step": "Mo(CH2CHCH2)(CO)2* → Mo(CH2CHCH2)(CO)* + CO*", "rev-vdW-DF2": [-0.01, 0.52, 7.4, 8.3, 8.9], "r²SCAN+rVV10": [0.0, 0.53, 7.2, 8.2, 8.8], "optB88-vdW": [-0.02, 0.57, 6.8, 7.8, 8.5], "RPBE": [-0.06, 0.6, 6.5, 7.5, 8.3], "bonds_at_the_saddle": "Mo–C 3.05 Å", "log10_prefactor": 12.8}, {"step": "Mo(CH2CHCH2)(CO)* → Mo(CO)* + CH2CHCH2*", "rev-vdW-DF2": [0.13, 0.57, 6.6, 7.6, 8.4], "r²SCAN+rVV10": [0.14, 0.59, 6.4, 7.5, 8.2], "optB88-vdW": [0.14, 0.64, 5.8, 7.0, 7.8], "RPBE": [0.15, 0.75, 4.7, 6.1, 7.0], "bonds_at_the_saddle": "Mo–C 3.17 Å", "log10_prefactor": 12.6}, {"step": "(Cp)* → cyclo[CCHCHCHCH]* + H*", "values": "as above"}, {"step": "cyclo[CCHCHCHCH]* → CHCHCHCHC*", "values": "as above"}, {"step": "CHCHCHCHC* → CHCHC* + C2H2*", "values": "as above"}, {"step": "CH2CHCH2* → CH2CCH2* + H*", "values": "as above"}, {"step": "CH2CCH2* → CH2CCH2(g)", "rev-vdW-DF2": [3.04, 3.04, -15.0, -9.3, -5.3], "r²SCAN+rVV10": [3.38, 3.38, -18.5, -12.2, -7.8], "optB88-vdW": [2.8, 2.8, -12.4, -7.1, -3.5], "RPBE": [1.86, 1.86, -2.4, 1.1, 3.6], "log10_prefactor": 17.5}, {"step": "CHCHC* → CHC* + CH*", "values": "as above"}, {"step": "Mo(CO)* → Mo* + CO*", "rev-vdW-DF2": [0.22, 0.49, 8.0, 9.0, 9.7], "r²SCAN+rVV10": [0.35, 0.66, 6.2, 7.5, 8.4], "optB88-vdW": [0.16, 0.35, 9.5, 10.2, 10.7], "RPBE": [0.07, 0.07, 12.4, 12.6, 12.8], "bonds_at_the_saddle": "Mo–C 2.79 Å", "log10_prefactor": 13.3}, {"step": "C2H2* → CHC* + H*", "values": "as above"}, {"step": "CHC* → C2* + H*", "times": "2", "values": "as above"}, {"step": "CO* → CO(g)", "times": "2", "values": "as above"}, {"step": "CH* → C* + H*", "values": "as above"}, {"step": "2 H* → H2*", "times": "3", "values": "as above"}, {"step": "H2* → H2(g)", "times": "3", "values": "as above"}, {"step": "Mo* → Mo(s)", "values": "as above"}]}, "by_thermodynamics": {"about": "Each reactant's most favourable overall reaction by itself or with the film, whatever its rate, among the calculated solids and this network's gases, by rev-vdW-DF2's free energy at 300 °C.", "Mo(CH2CHCH2)Cp(CO)2": {"reaction": "20 Mo(s) + Mo(CH2CHCH2)Cp(CO)2(g) → 10 Mo2C(s) + MoO2(s) + 5 H2(g)", "electronic energy, and free energy at 200, 300 and 400 °C with each gas at 1 bar, in eV": {"rev-vdW-DF2": [-9.21, -12.23, -12.58, -12.96], "r²SCAN+rVV10": [-8.45, -11.48, -11.83, -12.21], "optB88-vdW": [-8.87, -11.89, -12.24, -12.62], "RPBE": [-5.31, -8.34, -8.69, -9.06]}, "agreement": "The functionals agree on the sign at 300 °C, where they differ by up to 3.89 eV, or 34% of its mean size."}, "O3": {"reaction": "3/2 Mo(s) + O3(g) → 3/2 MoO2(s)", "electronic energy, and free energy at 200, 300 and 400 °C with each gas at 1 bar, in eV": {"rev-vdW-DF2": [-10.72, -9.65, -9.43, -9.23], "r²SCAN+rVV10": [-11.53, -10.45, -10.24, -10.03], "optB88-vdW": [-11.21, -10.13, -9.92, -9.71], "RPBE": [-9.26, -8.18, -7.97, -7.76]}, "agreement": "The functionals agree on the sign at 300 °C, where they differ by up to 2.27 eV, or 24% of its mean size."}}, "decomposition_in_the_gas": {"method": "Single points in Gaussian bases in our DFT code, on PBE0-D3(BJ) structures, for the single steps that a search with the learned potential OrbMol-v2 found likeliest. Saddles have transition-state theory's rates, and bonds that break without one a ceiling, from rejoining at every collision. The rates are for 10 Pa of the vapour in 100 Pa of N2, and are forward ones alone, so less is lost where the products rejoin. Surfaces, chains and routes of several steps aren't counted, and can be far faster. Against 5 measured rates of silanes' and aluminium alkyls' eliminations at high pressure, the rates were off by a mean factor of 18.1 in ωB97M-V, 19.8 in PBE0-D3(BJ) and 86.0 in r²SCAN-D4. As free-energy barriers, in ωB97M-V, 8 differences between them of over 0.2 eV (0.68 on average) were 29% off, and 100% had the right sign. So ωB97M-V missed our pass mark (tenfold, with differences under 50% off and 85% right in sign). No transition metal's rate was checked, nor the slowing at low pressure. These rates aren't in the simulation.", "Mo(CH2CHCH2)Cp(CO)2": {"fastest_at_400_°C": "Mo(CH2CHCH2)Cp(CO)2 → Mo(CH2CHCH2)Cp(CO) + CO", "log10 of a ceiling on the calculated channels' forward rate per second at 200, 300 and 400 °C": {"ωB97M-V": [-2.1, 1.5, 4.0], "PBE0-D3(BJ)": [-6.0, -1.7, 1.3], "r²SCAN-D4": [-6.8, -2.4, 0.7], "ωB97M(2)": [-4.1, -0.2, 2.6], "CCSD(T)": [-3.4, 0.4, 3.1]}}, "O3": {"fastest_at_400_°C": "O3 → O2 + O", "log10 of a ceiling on the calculated channels' forward rate per second at 200, 300 and 400 °C": {"ωB97M-V": [0.5, 1.8, 2.7], "PBE0-D3(BJ)": [0.5, 1.8, 2.7], "r²SCAN-D4": [-1.4, 0.2, 1.4], "ωB97M(2)": [0.3, 1.6, 2.5], "CCSD(T)": [-1.6, 0.1, 1.3]}}}}, "simulated_growth": {"about": "Simulated every 25 °C. Growth is the metal's atoms a nm² in the last cycle, and counts from 0.15. It's unlimited, as in chemical vapour deposition, if it's over 30 or if a dose of the precursor by itself still deposits over a quarter as much after 200 to 1,900 s of it, on the shared steps, which lack any traps or routes that this cycle's add. That deposit may then still be changing, by tenfold or more. What one reactant deposits otherwise is named at about that share, and etching is a net loss of the metal. Such rates assume an endless supply of gas. Self-limited growth needn't be saturated, since the cycle may clear the residues that stop a reactant by itself. A window is where growth is self-limited, the metal's share of the deposit is within 9 at.% of the film's, the precursor doesn't go on depositing with its residues, and no foreign solid is named. One is named only if it's favoured at the end of every dose (in unlimited growth, of the precursor's), among the elements and the incomplete set of compounds, nearly all binary, that were calculated. The face also has to hold over one atom a nm² of each of its foreign elements, even if only in whole ligands, so a solid may be favoured within a window too. Of several, the one that gains most for each of its atoms is named, though another may be more stable. Where the cycles swing, and no solid passes that test in all of them, one that passes it in over half of them is named. All four functionals put every checked deposition from a halide, a carbonyl or RuO4 too far uphill, by about half of its enthalpy's mean size, so a lack of growth, or etching, may be false even where they agree.", "doubt": "With O2 or O3 alone, all 12 checked published processes of Co, Cu, Ni and W gave oxides, which can't grow in these cycles, so the growth of metallic Mo is probably false. In the model all sites are alike, and each fragment and top has the best place that was found, so on this face every site can act as the step's edge, and the terraces have no paths of their own. As the precursor lands, a ligand already lets go of much of its hold on the metal, so its binding includes that, and its first barriers aren't those of the whole molecule. Whether a search finds such a form is partly chance, and can make similar precursors' binding differ by over 2 eV. The precursor's carbon has no sink in the model's main runs, so any that stays shuts the face, and limits the growth by assumption. A lack of deposition by the precursor alone, or a window's upper end, is therefore no sign that it's stable. In the other limit, if its carbon can also become graphite with no barrier, which may be too easy, the precursor alone first goes on depositing at 150 °C in rev-vdW-DF2. Only bare C atoms and chains become graphite, so any other fragments can jam the face, and delay that by over 100 K. MoO3 leaves as fast as its vapour pressure in the model allows at 300 to 375 °C in RPBE. That rate is an upper bound, and the pressure can be several powers of ten off, so any etching, onset or end of growth there is unsure. At 150 °C in r²SCAN+rVV10 the cycles don't settle, but swing, and their mean is given. Such swings need the model's uniform layer, and may not be real. Up to 400 °C the film is etched as MoO3 in only some functionals (350 to 400 °C in RPBE), so that may be their error. At 350 °C that gas's vapour pressure is about 1e-16 Pa in rev-vdW-DF2, 1e-20 Pa in r²SCAN+rVV10, 1e-17 Pa in optB88-vdW and 1e-5 Pa in RPBE. Near or below the simulated amounts of C* and O*, DFT's layers rebuild the face or react, so their saturation is unsure, and a real face may go on reacting. Whether rev-vdW-DF2 has a window rests on which adsorbates are assumed to crowd each other.", "rev-vdW-DF2": {"outcomes": {"50 to 100 °C": "no growth of Mo, with solid MoO2 favoured", "125 to 275 °C": "self-limited growth, with solid MoO2 favoured", "300 to 650 °C": "self-limited growth"}, "°C": [100, 150, 200, 300, 350, 400], "Mo in a cycle": [0, 3.2, 2.5, 2.6, 2.5, 2.5, 2.5], "Mo from the precursor alone, with no sink for its carbon": [0, 0, 0, 0, 0, 0, 0], "Mo from the precursor alone, if its residues can form solids, and its carbon graphite, with no barrier": [0, 0.82, 0.11, 0.025, 0.89], "C left in broken ligands by its first dose": [6.2, 15, 14, 13, 11, 10, 10], "at_100_°C_where_the_cycles_give_no_growth": {"left_on_each_nm2": {"O*": 22, "H*": 7.2, "MoO(Cp)*": 2.1, "MoO(CH2CHCH2)*": 0.067}}}, "r²SCAN+rVV10": {"outcomes": {"50 to 125 °C": "no growth of Mo, with solid MoO2 favoured", "150 to 325 °C": "self-limited growth, with solid MoO2 favoured", "350 to 650 °C": "self-limited growth"}, "°C": [100, 150, 200, 300, 350, 400], "Mo in a cycle": [0, 0.9, 3.1, 2.6, 2.5, 3.0, 3.0], "Mo from the precursor alone, with no sink for its carbon": [0.017, 0, 0, 0, 0, 0, 0], "Mo from the precursor alone, if its residues can form solids, and its carbon graphite, with no barrier": [0.0068, 1.7, 0.14, 0.12], "where_the_layer_swings_from_cycle_to_cycle_so_that_the_last_ones'_mean_is_given": "150 °C", "C left in broken ligands by its first dose": [12, 14, 14, 12, 11, 11], "at_125_°C_where_the_cycles_give_no_growth": {"left_on_each_nm2": {"O*": 22, "H*": 9.3, "MoO(Cp)*": 1.3}}}, "optB88-vdW": {"outcomes": {"50 to 125 °C": "no growth of Mo, with solid MoO2 favoured", "150 to 225 °C": "self-limited growth, with solid MoO2 favoured", "250 to 275 °C": "no growth of Mo, with solid MoO2 favoured", "300 to 650 °C": "self-limited growth"}, "°C": [100, 150, 200, 300, 350, 400], "Mo in a cycle": [0, 2.4, 1.7, 0, 2.9, 2.6, 2.7], "Mo from the precursor alone, with no sink for its carbon": [0.0083, 0, 0, 0, 0, 0, 0], "Mo from the precursor alone, if its residues can form solids, and its carbon graphite, with no barrier": [0.01, 0.49, 0.028, 0.024, 0.79], "still_changing_in_the_last_cycle": "175 to 225 °C", "earlier_cycles_that_did_grow_where_the_last_doesn't,_if_ten_or_more": {"250 °C": 46, "275 °C": 21}, "C left in broken ligands by its first dose": [15, 15, 12, 11, 10, 9.9], "at_125_°C_where_the_cycles_give_no_growth": {"left_on_each_nm2": {"O*": 22, "H*": 1.5, "MoO(CH2CHCH2)*": 0.078}}}, "RPBE": {"outcomes": {"50 to 225 °C": "no growth of Mo, with solid Mo4O11 favoured", "250 to 325 °C": "self-limited growth", "350 to 475 °C": "etching", "500 °C": "no growth of Mo", "525 to 650 °C": "self-limited growth"}, "°C": [100, 150, 200, 300, 350, 400], "Mo in a cycle": [0, 0, 0, 1.7, -0.44], "Mo from the precursor alone, with no sink for its carbon": [0, 0, 0, 0, 0.012, 0, 0], "Mo from the precursor alone, if its residues can form solids, and its carbon graphite, with no barrier": [0, 0, 0, 18, 15], "earlier_cycles_that_did_grow_where_the_last_doesn't,_if_ten_or_more": {"100 °C": 19, "125 °C": 32, "150 °C": 53, "175 °C": 40, "200 °C": 44, "225 °C": 51}, "C left in broken ligands by its first dose": [7.1, 9.0, 8.7], "at_225_°C_where_the_cycles_give_no_growth": {"most_limiting_step": "MoCp(CO)* → Mo(Cp)* + CO*, in the dose and purge of O3. Its barrier on the bare face is 1.31 eV. Made ten times faster both ways, it raises the growth a few cycles later from 1e-05 to 7.1e-05, the most of 1 tried that pile up no residue. Over the last 20 of 200 more cycles the mean growth is 1.5e-05 with that haste, and 3.9e-06 without."}}, "rev-vdW-DF2, if every adsorbate crowds every other": {"50 to 75 °C": "no growth of Mo, with solid MoO2 favoured", "100 to 275 °C": "no growth of Mo, with solid C favoured", "300 to 650 °C": "no growth of Mo, with solid MoO2 favoured"}}, "one_simulated_cycle": {"about": "Cycle 4 of rev-vdW-DF2's simulation at 350 °C, on each nm². Only the largest amounts are given.", "doses": [{"dose": "Mo(CH2CHCH2)Cp(CO)2", "gases_given_off_less_taken_up": {"H2(g)": 11, "CO(g)": 8.4, "CO2(g)": 2.5, "Mo(CH2CHCH2)Cp(CO)2(g)": -2.5, "CH2CCH2(g)": 0.98, "CH3CHCH2(g)": 0.024}, "left_after_its_purge": {"O*": 12, "C2*": 3.8, "C*": 3.6, "MoO2*": 0.29}}, {"dose": "O3", "gases_given_off_less_taken_up": {"O2(g)": 23000000, "O3(g)": -15000000, "CO2(g)": 11, "CO(g)": 0.019}, "left_after_its_purge": {"O*": 20, "MoO3*": 0.29}}]}, "simulated_window_up_to_400_°C": {"rev-vdW-DF2": "300 to 400 °C", "r²SCAN+rVV10": "350 to 400 °C", "optB88-vdW": "300 to 400 °C", "rev-vdW-DF2, if every adsorbate crowds every other": "none", "what the precursor's own deposition leaves of each window if its carbon can also become graphite with no barrier": {"rev-vdW-DF2": "300 to 375 °C", "r²SCAN+rVV10": "350 to 400 °C", "optB88-vdW": "300 to 375 °C"}, "caveat": "Within rev-vdW-DF2's window, a long dose of the precursor by itself favours solid C. It might go on decomposing on that solid, which the model can't show, so a real window may end far lower.", "solids_within_a_cycle": "At 350 °C rev-vdW-DF2 favours solid C after Mo(CH2CHCH2)Cp(CO)2, by 0.58 eV an atom; and MoO2 after O3, by 1.69 eV an atom. The model keeps such atoms on top, for another dose to remove, so a real film may be less pure, or that solid.", "self-limited growth, without the window's other conditions": {"rev-vdW-DF2": "125 to 400 °C", "r²SCAN+rVV10": "150 to 400 °C", "optB88-vdW": "150 to 225 and 300 to 400 °C"}}}